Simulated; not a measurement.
{"formula": "Ga3PTe3", "space_group": "Cm", "property": "Seebeck coefficient against doping and temperature", "of": {"carriers": "electrons"}, "method": {"name": "Boltzmann equation at a constant relaxation time, on HSE06's bands with spin–orbit coupling, as our own script fitted them to its levels and r²SCAN's", "program": "The DFT code and BoltzTraP2 26.3.1", "known_error": "In our tests on five undoped semimetals at 300 K, it had the wrong sign in two, and missed the measured coefficients by 8 to 79 μV/K, while it gave another, Fe₂VAl, a false gap of about 1 eV. In later tests with the DFT code on ScAs and WSi₂, whose bands overlap by over 1 eV, it had the right signs, and missed their small coefficients by up to 7 μV/K. In our tests on 16 doped crystals with gaps under 1 eV in r²SCAN, it missed 66 measured coefficients by 20 μV/K in the median, and nine in ten by under 70."}, "notes": ["The undoped values hang on the gap, and the coefficient above all on the assumption that electrons and holes have the same relaxation time. At 300 K they hold only for a perfect crystal, since a real one's defects can outnumber so few carriers.", "Each mass is that of one parabolic band with as many electrons and the same conductivity or Seebeck coefficient. Those are of the electrons alone, and count the undoped crystal's own among them.", "The values without an axis are for grains of all orientations side by side. In so low a symmetry the axes are the conductivity's principal ones, which are found anew at each doping and temperature.", "While one sign of carrier conducts, the coefficient depends on how the relaxation time changes with energy, and not on its length. The second set of values has scattering in proportion to the density of states, which in doped crystals missed measurements by more, nearly always falling short, and sometimes had the wrong sign.", "Doping only moves the Fermi level in the static crystal's bands, which is crude at 10²¹ per cm³. Phonon drag and polarons are left out, and whether the crystal can be so doped or so heated isn't calculated."], "caution": "Some of these results are doubtful; see the notes after them.", "values": {"net_doping_per_cm3": [1e+18, 1e+19, 1e+20, 1e+21], "seebeck_coefficient_microvolt_per_K": {"300 K": [-267, -149, -78, null], "600 K": [-368, -275, -144, null], "900 K": [-187, -302, -196, -78]}, "seebeck_coefficient_with_scattering_by_density_of_states_microvolt_per_K": {"300 K": [-181, -25, -22, null], "600 K": [-275, -118, -38, null], "900 K": [-210, -179, -68, -15]}, "seebeck_coefficient_by_axis_microvolt_per_K": {"best conducting": {"300 K": [-276, -155, -79, null], "600 K": [-415, -281, -144, null], "900 K": [10, -335, -197, -78]}, "second": {"300 K": [-260, -135, -79, null], "600 K": [-275, -263, -148, null], "900 K": [-322, -236, -204, -90]}, "third": {"300 K": [-266, -158, -77, null], "600 K": [-428, -280, -140, null], "900 K": [-379, -338, -186, -54]}}, "conductivity_over_relaxation_time_1e18_per_ohm_m_s": {"300 K": [0.19, 1.6, 12, null], "600 K": [0.18, 1.3, 11, null], "900 K": [0.71, 1.4, 10, 70]}, "conductivity_over_relaxation_time_by_axis_1e18_per_ohm_m_s": {"best conducting": {"300 K": [0.22, 1.9, 15, null], "600 K": [0.21, 1.7, 14, null], "900 K": [0.94, 1.7, 13, 90]}, "second": {"300 K": [0.2, 1.6, 10, null], "600 K": [0.19, 1.3, 9.9, null], "900 K": [0.76, 1.4, 9.5, 76]}, "third": {"300 K": [0.14, 1.2, 9.6, null], "600 K": [0.13, 1.0, 8.9, null], "900 K": [0.44, 1.0, 7.9, 45]}}, "undoped_seebeck_coefficient_microvolt_per_K": {"300 K": -291, "600 K": -182, "900 K": -152}, "undoped_seebeck_coefficient_with_scattering_by_density_of_states_microvolt_per_K": {"300 K": -621, "600 K": -311, "900 K": -209}, "undoped_seebeck_coefficient_by_axis_microvolt_per_K": {"best conducting": {"300 K": -5, "600 K": 57, "900 K": 57}, "second": {"300 K": -486, "600 K": -348, "900 K": -307}, "third": {"300 K": -643, "600 K": -454, "900 K": -381}}, "undoped_conductivity_over_relaxation_time_1e18_per_ohm_m_s": {"300 K": 0.00072, "600 K": 0.094, "900 K": 0.68}, "undoped_conductivity_over_relaxation_time_by_axis_1e18_per_ohm_m_s": {"best conducting": {"300 K": 0.001, "600 K": 0.13, "900 K": 0.94}, "second": {"300 K": 0.00071, "600 K": 0.096, "900 K": 0.69}, "third": {"300 K": 0.00044, "600 K": 0.055, "900 K": 0.39}}, "undoped_carriers_of_each_sign_per_cm3": {"300 K": 2700000000000000.0, "600 K": 4.7e+17, "900 K": 4.1e+18}, "fermi_level_above_the_conduction_band_bottom_eV": {"300 K": [0.0, 0.09, 0.22, null], "600 K": [-0.09, 0.03, 0.19, null], "900 K": [-0.12, -0.05, 0.15, 0.49]}, "conductivity_mass_in_electron_masses": {"300 K": [0.15, 0.18, 0.24, null], "600 K": [0.2, 0.21, 0.26, null], "900 K": [0.25, 0.25, 0.28, 0.4]}, "seebeck_mass_in_electron_masses": {"300 K": [0.17, 0.28, 0.59, null], "600 K": [0.36, 0.42, 0.62, null], "900 K": [0.54, 0.56, 0.67, 0.9]}, "highest_power_factor_over_relaxation_time_1e10_W_per_m_K2_s": {"300 K": 7.4, "600 K": 25, "900 K": 47}, "doping_at_that_power_factor_per_cm3": {"300 K": 2e+20, "600 K": 3e+20, "900 K": 4e+20}, "seebeck_coefficient_at_that_power_factor_microvolt_per_K": {"300 K": -60, "600 K": -100, "900 K": -120}, "with_a_coefficient_of_at_least_100_microvolt_per_K": {"highest_power_factor_over_relaxation_time_1e10_W_per_m_K2_s": {"300 K": 6.6}, "doping_at_that_power_factor_per_cm3": {"300 K": 5e+19}, "seebeck_coefficient_at_that_power_factor_microvolt_per_K": {"300 K": -100}}, "gap_of_these_bands_eV": 0.38}, "structure": {"cell": {"a": 13.499, "b": 4.046, "c": 7.1, "beta": 99.13}, "sites": [["Ga", "2a", 0, 0, 0], ["Ga", "2a", 0.2455, 0, 0.7589], ["Ga", "2a", 0.4991, 0, 0.5454], ["P", "2a", 0.0657, 0, 0.7087], ["Te", "2a", 0.3092, 0, 0.4418], ["Te", "2a", 0.5778, 0, 0.2153], ["Te", "2a", 0.8051, 0, 0.9905]], "relaxed_in": "r²SCAN+rVV10", "starting_structure": "a calculated one, made by putting other elements into a structure from the Materials Project or the Crystallography Open Database and relaxing it with the learned potential PET-OMat"}, "ground_state": {"method": "r²SCAN+rVV10", "program": "dft", "energy_above_hull_meV_per_atom": 43, "magnetic_order": "none"}, "notes_on_the_results": {"notes": ["The bands are r²SCAN's, corrected by a fit to HSE06's own levels at 75 k-points. Near the edges the fit misses a point that is left out of it by about 10 meV, on average.", "The bands have a gap of 0.38 eV, against a gap of 0.03 eV in r²SCAN with spin–orbit coupling. HSE06 was made self-consistent on a thin k-mesh, which can widen a narrow gap by about 0.05 eV.", "Within 0.3 eV of their bottom, the conduction bands have minima at Γ (one valley), at the zone-boundary point k = (0.5, 0.5, −0.5) (2 valleys, 0.12 eV higher) and at the zone-boundary point k = (1, 0, 0) (one valley, 0.23 eV higher). Here k is in the reciprocal axes of the conventional cell. Valleys with a barrier of under 15 meV between them count as one. Where two bands cross, the interpolation can make the crossing look like a valley.", "The sums count the calculated bands' states within 1.2 eV of the band edges, with BoltzTraP2's limit on the Fermi function's argument (fd._FD_XMAX) set to 60. For the second set, our script finds the mean squared velocity at each energy in bins of 0.005 meV, on up to eight randomly shifted k-meshes.", "BoltzTraP2 interpolated the bands from 514 k-points that symmetry leaves distinct, and misses further points near the edges by about 1 meV. As a check, the sums were repeated with those further points in the interpolation, with other random shifts. That changes the given tables of Seebeck coefficients and conductivities by 2% or less, with a coefficient's size taken as at least 86 μV/K and at most 500.", "The undoped crystal's own electrons and holes change the coefficient by 10 μV/K or more up to 10¹⁸ per cm³ at 600 K and up to 10¹⁹ at 900 K, and the second set's often at heavier doping and lower temperature too. Those values hang on the gap, and on giving electrons and holes the same relaxation time.", "A null Seebeck coefficient at one doping is where the Fermi level would lie over 0.5 eV beyond the gap, which wasn't calculated.", "The highest power factor is sought among the dopings of 10¹⁷ to 10²¹ per cm³ that give the coefficient the carriers' own sign, and leave the Fermi level within 0.5 eV of the gap. At 300 K its coefficient is under 100 μV/K in size, so the carriers' own conduction of heat would leave a poor thermoelectric.", "The remaining notes are on the crystal's structure and ground state.", "Another structure of this formula, one built by analogy in space group Pmn2_1, lies 9 meV per atom below the crystal.", "In r²SCAN+rVV10, a gap as narrow as this crystal's is often half the real one, or less."]}, "run_times": {"this_property": ["r²SCAN single point, 2 runs (7 atoms): 8 s (60 k-points) and 36 s (432 k-points) on 4 vCPUs (AMD EPYC).", "r²SCAN single point with band energies (7 atoms, 240 k-points, bands at 282 k-points): 17 s on 16 vCPUs (AMD EPYC).", "r²SCAN single point with band energies, 2 runs (7 atoms, 240 k-points, bands at 16 k-points): 20 to 21 s each on 4 vCPUs (AMD EPYC).", "r²SCAN+SOC single point with band energies, 8 runs (7 atoms, 270 k-points): from 15 s (bands at 9 k-points) to 97 s (bands at 130 k-points) on 16 vCPUs, summing to 4.8 min.", "Gaussian-process model of a hybrid's correction to the bands, 4 runs: 2 to 3 s each on 4 vCPUs (AMD EPYC), summing to 9 s.", "HSE06+SOC single point with band energies, 3 runs (7 atoms, 16 k-points, light settings): from 74 s (bands at 20 k-points) to 2.0 min (bands at 28 k-points) on 16 vCPUs (AMD EPYC), summing to 4.9 min.", "BoltzTraP2, band interpolation and Boltzmann transport, 2 runs (7 atoms, 12 bands): 1.8 min (550 irreducible k-points) and 2.0 min (514 irreducible k-points) on 4 vCPUs (Intel Xeon).", "BoltzTraP2, band interpolation and search for valleys (7 atoms, 12 bands, 514 irreducible k-points): 26 s on 4 vCPUs (AMD EPYC).", "Together these used 3.1 vCPU-hours."]}}